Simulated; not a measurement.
{"formula": "MgCdTe2", "space_group": "Pm", "property": "surface energy and band edges", "of": {"face": "(1 0 0)", "terminations": ["2 Te, with 2 Cd at 0.96 Å beneath it as cut", "Mg, with 2 Te at 0.90 Å beneath it as cut"]}, "method": {"name": "r²SCAN+rVV10 on a slab", "program": "dft"}, "notes": ["The cut breaks 2.7 Mg–Te (2.77 Å) bonds per nm², for the two new faces together.", "The slab's two sides differ, so its energy and stress are their means, and any pair of numbers is in the order of the terminations.", "The slab is bare and stoichiometric. A learned potential (PET-OMat) chose its cut.", "The values leave out spin–orbit coupling.", "The remaining notes are on the crystal's structure and ground state.", "The gap in r²SCAN+rVV10 is typically 20 to 30% too narrow, by our tests.", "With spin–orbit coupling a gap in r²SCAN+rVV10 is usually too narrow, so it needn't be nearer the real one than the gap without."], "caution": "Some of these results are doubtful; see the notes after them.", "structure": {"cell": {"a": 7.862, "b": 4.66, "c": 7.87, "beta": 108.48}, "sites": [["Mg", "1a", 0, 0, 0], ["Mg", "1b", 0.2502, 0.5, 0.2663], ["Cd", "1a", 0.5095, 0, 0.5082], ["Cd", "1b", 0.5025, 0.5, 0.003], ["Te", "1a", 0.1188, 0, 0.3823], ["Te", "1a", 0.6288, 0, 0.8831], ["Te", "1b", 0.1217, 0.5, 0.8805], ["Te", "1b", 0.6395, 0.5, 0.3842]], "relaxed_in": "r²SCAN+rVV10", "starting_structure": "a calculated one from the Alexandria database", "slab": {"atoms": 24, "thickness_A": 22.4, "surface_cell": {"a": 4.66, "b": 7.87, "gamma": 90.0}}}, "values": {"mean_surface_energy_J_per_m2": null, "ionisation_energy_eV": null, "electron_affinity_eV": null}, "ground_state": {"method": "r²SCAN+rVV10", "program": "dft", "energy_above_hull_meV_per_atom": 71, "magnetic_order": "none"}, "notes_on_the_results": {"notes": ["As cut, the slab seems to have an electric field inside, from a polar cut or from charge that passes between its sides, and it wasn't relaxed. Another termination of this face needn't have one. Such a field tilts a slab's levels, and makes its energy depend on its thickness. So its figures are unreliable, and none is given as a value.", "The remaining notes are on the crystal's structure and ground state.", "Another structure of this formula, one from the Materials Project in space group R3m, lies 68 meV per atom below the crystal."], "on_the_method": {"known_error": "None applies, since it gives no value."}}, "run_times": {"this_property": ["The learned potential PET-OMat, first guess at the structure, which DFT may not use (8 atoms): 14 s on 4 vCPUs (AMD EPYC).", "The learned potential PET-OMat, screening and relaxations of candidate slabs, 4 runs (at most 128 atoms): from 40 s (1 face) to 4.0 min (14 faces) on 16 vCPUs, summing to 7.4 min.", "r²SCAN+rVV10 single point, 21 runs: from 12 s (24 atoms, 10 k-points, cell with vacuum) to 3.8 min (48 atoms, 36 k-points, cell with vacuum) on 16 vCPUs, summing to 23 min.", "r²SCAN+rVV10 single point, 6 runs: from 8 s (8 atoms, 60 k-points) to 20 s (16 atoms, 36 k-points) on 4 vCPUs, summing to 81 s.", "r²SCAN+rVV10 relaxation in a fixed cell, 7 runs (cell with vacuum): from 37 s (32 atoms, 4 k-points, 6 steps) to 5.0 min (48 atoms, 20 k-points, 6 steps) on 16 vCPUs, summing to 15 min.", "r²SCAN+rVV10 single point with band energies, 2 runs (cell with vacuum): 2.5 min (48 atoms, 9 k-points, bands at 12 k-points) and 2.8 min (40 atoms, 10 k-points, bands at 18 k-points) on 16 vCPUs (Intel Xeon).", "r²SCAN+rVV10 single point with band energies (8 atoms, 45 k-points, bands at 1 k-point): 9 s on 4 vCPUs (AMD EPYC).", "HSE06 single point with band energies (8 atoms, 45 k-points, bands at 1 k-point): 25 s on 16 vCPUs (Intel Xeon).", "HSE06 single point, 3 runs (cell with vacuum): from 66 s (24 atoms, 3 k-points) to 4.7 min (32 atoms, 9 k-points) on 16 vCPUs (Intel Xeon), summing to 8.1 min.", "Together these used 16 vCPU-hours.", "These runs were for 5 cuts of its faces together."]}}